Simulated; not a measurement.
{"formula": "PbCl2", "space_group": "Pnma", "property": "barrier to an ion's migration", "of": {"ion": "Pb", "charge": 2, "mechanism": "vacancy", "path": "the easiest that leads in all three directions"}, "method": {"name": "r²SCAN+rVV10 in a supercell, on paths from nudged elastic bands in the learned potential PET-MAD", "program": "The DFT code, with UPET 0.3.1 and ASE 3.30 for the paths", "known_error": "For doubly charged ions in crystals without moments we have compared only four barriers with measurements, which plain r²SCAN missed by 0.1 to 0.3 eV, three of them too low."}, "notes": ["The barrier is the least energy, above the lowest form of one isolated vacancy, at which the hops that were found join into one network in three directions. The energy to make the vacancy, its binding to other defects, and zero-point motion are left out.", "The supercell has 48 atoms and repeats every 11.8 Å, with the crystal's lattice held. The vacancy is made by removing Pb²⁺, against a uniform background charge, so no polaron goes with it.", "The potential's own figures come from structures that the learned potential PET-MAD relaxed and DFT didn't. The potential was trained on r²SCAN, and has no notion of charge.", "Within one search, any second potential only recalculates the energies, with no atom moved, and its figures aren't given here.", "The search follows a limited number of forms and hops, and can miss a lower path.", "Fixed settings of the search for hops, unless a run says otherwise: BFGS relaxes the defect's forms to 0.015 eV/Å or for 150 steps, whichever comes first. Each hop is first relaxed halfway along, in up to 5 of the roomiest ways past the atoms in between. Only hops that may bear on a barrier, and a few more, get a band, by one of those ways. Another way gets one only if its middle lies below that band's top, so a lower way can be missed. A band starts with 5 to 9 images between its ends, and has springs of 1 eV/Å² and the improved tangent. FIRE moves it to 0.3 eV/Å or for 25 steps, and then, with its top image climbing and looser limits for the others, to 0.04 eV/Å or for 80 steps. A band that passes a resting place is split there. A top image that hasn't settled is then moved on its own, by BFGS. A hop is given up if its ends relax to other places, if over 0.12 eV/Å is left on its top image, or if an atom jumps over 2.2 Å between images. In a larger cell BFGS relaxes each form and saddle to 0.01 eV/Å or for 110 steps, with a saddle kept from moving along its unstable mode, or along its band if none is found. It counts as lost there if its fastest atom's distance to one of its 4 nearest neighbours changes by over 0.3 Å. Any band still running 120 minutes into the search is stopped, and so is any relaxation at 180 minutes.", "Fixed settings of the denser bands in PET-MAD: up to 12 hops that still have no saddle, and may decide the easiest path or the barrier that was asked for, get such bands from two starts, and keep the lower. Those have 7 to 35 images between their ends, whatever number the run has set, and springs of 5 eV/Å². FIRE moves them whole for up to 250 steps, and only then do their top images climb, by BFGS. They are given up 220 minutes into the search, and in this potential the search's other two limits on time are 180 minutes longer than usual.", "Fixed settings of DFT's correction of a hop: it takes up to 10 quasi-Newton steps, which start from the potential's force constants and move no atom over 0.2 Å. They end once the next is predicted to change the energy by under 0.02 eV, or 0.06 after the last that is allowed, and that change is added. A saddle whose first forces reach 0.15 eV/Å (rms) is also tested by a step off it, if any step is left.", "The values leave out spin–orbit coupling.", "The remaining notes are on the crystal's structure and ground state.", "Without spin–orbit coupling, the gap in r²SCAN+rVV10 of a halide of Tl or Pb is typically about 10% too narrow.", "With spin–orbit coupling a gap in r²SCAN+rVV10 is usually too narrow, so it needn't be nearer the real one than the gap without."], "caution": "Some of these results are doubtful; see the notes after them.", "values": {"barrier_in_all_three_directions_eV": 1.36, "hops_calculated_in_DFT": [{"between": "two Pb sites", "length_Å": 4.69, "direction": "in the ac plane", "saddle_above_the_lowest_form_eV": 1.06}, {"between": "two Pb sites", "length_Å": 4.88, "saddle_above_the_lowest_form_eV": 1.36}, {"between": "two Pb sites", "length_Å": 4.6, "saddle_above_the_lowest_form_eV": 1.46}], "neighbours_of_the_moving_ion": {"at_the_limiting_saddle": "6 Cl at 2.75 to 3.07 Å", "nearest_other_atom_there": "Pb at 4.14 Å", "nearest_Cl_when_it_is_on_its_lattice_site": "7 at 2.86 to 3.06 Å"}, "by_the_learned_potential_alone": {"barrier_in_all_three_directions_without_size_correction_eV": null, "energies_along_the_limiting_hop_without_size_correction_eV": [0.0, 0.25, 0.56, 1.0, 1.11, 1.13, 1.08, 0.94, 0.57, 0.24, 0.01], "limiting_hop_bows_by_Å": 0.4}}, "structure": {"cell": {"a": 7.564, "b": 4.52, "c": 9.05}, "sites": [["Pb", "4c", 0.2382, 0.25, 0.0966], ["Cl", "4c", 0.0207, 0.25, 0.8382], ["Cl", "4c", 0.1422, 0.25, 0.4247]], "relaxed_in": "r²SCAN+rVV10", "starting_structure": "a measured one from the Crystallography Open Database"}, "ground_state": {"method": "r²SCAN+rVV10", "program": "dft", "energy_above_hull_meV_per_atom": 0, "magnetic_order": "none"}, "notes_on_the_results": {"notes": ["The barrier isn't corrected for the strain between the defect and its periodic copies, which is often worth 0.1 eV. The potential's correction, from a cell of 288 atoms (19.8 Å), wasn't applied, since not every form and saddle could be followed into that cell. By a sum over point charges, the charge's interaction with its copies makes the barrier too high by about 1.2 eV divided by the static permittivity, which wasn't calculated.", "On the potential's vacancy and saddle, r²SCAN+rVV10 found forces of 0.07 eV/Å (rms). Relaxing them in r²SCAN+rVV10 moved atoms by up to 0.10 Å. That took 1 step for the vacancy and 1 step for the saddle.", "Of 6 candidate hops, the potential has a finished band for 5. With no correction for the cell's size, it has the limiting hop's top at 1.13 eV. The lowest hops that this calculation left to the potential are one of 4.52 Å along b, with its top at 0.74 eV; one of 5.06 Å along ⟨011⟩, at 1.45 eV. Those with no finished band include one of 6.52 Å, whose roughly relaxed middle lies at 2.65 eV.", "The easiest path, which crosses the crystal along b, takes 0.88 eV, by a calculation that rests partly on structures which only the potential relaxed.", "The potential's own barrier has no value, since the top of a hop that may decide the barrier changes from 0.74 to 1.00 eV between supercells of 48 and 288 atoms. Taken as they stand, its energies give 1.13 eV in this supercell."]}, "run_times": {"this_property": ["The learned potential PET-MAD, relaxations and nudged elastic bands for a vacancy's hops, then single points of the smaller cell in PET-OMat (47 atoms, at least 5 paths, minima and saddles relaxed again with 287 atoms): 6.2 min on 16 vCPUs (AMD EPYC).", "The learned potential PET-MAD, finite-difference Hessian to precondition DFT's steps, 4 runs (47 atoms): 30 to 44 s each on 4 vCPUs (AMD EPYC), summing to 2.4 min.", "r²SCAN+rVV10 single point, 8 runs (47 atoms, 1 k-point, charged cell): 8 to 10 s each on 4 vCPUs (AMD EPYC), summing to 70 s.", "Together these used 1.9 vCPU-hours."]}}